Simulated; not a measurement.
{"formula": "LiSrAlF6", "space_group": "P-31c", "property": "phonon spectrum", "method": {"name": "harmonic phonons by finite displacements in r²SCAN", "program": "The DFT code for the forces and phonopy 4.13 for the interpolation, with our own scripts for the force constants and sums", "known_error": "In our tests of r²SCAN on insulators without moments, the highest optical frequency at Γ, without any longitudinal shift, was typically 1.3% from the measured one (91 crystals) and the entropy at 298 K 1.2% (62), with nine in ten within about 6 and 4%, but one soft polar mode was 30% too low."}, "notes": ["The force constants are from frozen waves at 4 distinct wavevectors, on a superlattice that is at least 10 Å across.", "The LO–TO splitting is from Born charges and ε∞ found by perturbation theory with r²SCAN.", "The optical frequencies at Γ are without the shift of the longitudinal modes.", "The sums over the modes are given whether or not the crystal survives to each temperature, and leave out anharmonicity and thermal expansion.", "An instability between the calculated wavevectors could be missed, as could a weak one to a uniform strain.", "The Debye temperature is that of a Debye spectrum with the same mean frequency, and can lie far from the usual one, which rests on the sound waves.", "The dispersion's lines are in the reciprocal axes of the conventional cell, and run from Γ up to the wave that doubles the primitive cell. A point with * is interpolated, which is least sure for the lowest branches, and can make a real mode imaginary. At ζ = 0 the longitudinal modes have their shift for that direction.", "The remaining notes are on the crystal's structure and ground state.", "The gap of a halide in r²SCAN is typically 25 to 35% too narrow, by our tests."], "structure": {"cell": {"a": 5.06, "c": 10.295}, "sites": [["Li", "2c", "1/3", "2/3", 0.25], ["Sr", "2b", 0, 0, 0], ["Al", "2d", "2/3", "1/3", 0.25], ["F", "12i", 0.029, 0.3862, 0.6491]], "relaxed_in": "r²SCAN", "starting_structure": "a calculated one from the Materials Project"}, "values": {"has_imaginary_modes": false, "highest_frequency_cm-1": 709, "optical_frequencies_at_gamma_cm-1": [83, 83, 93, 93, 94, 109, 118, 118, 146, 146, 155, 155, 173, 236, 236, 237, 237, 237, 237, 246, 250, 287, 288, 313, 313, 319, 319, 366, 366, 366, 366, 377, 386, 397, 406, 406, 409, 415, 415, 439, 439, 439, 439, 558, 562, 576, 576, 583, 583, 594, 707], "highest_longitudinal_frequency_at_gamma_cm-1": 709, "frequencies_at_zone_boundary_cm-1": {"M": [24, 51, 52, 82, 95, 99, 102, 109, 120, 127, 138, 142, 151, 174, 183, 195, 212, 213, 227, 230, 231, 237, 249, 254, 301, 302, 304, 304, 311, 314, 346, 348, 364, 364, 384, 386, 388, 392, 420, 424, 427, 429, 459, 462, 465, 474, 564, 569, 583, 587, 596, 597, 621, 662], "L": [52, 52, 78, 78, 91, 91, 102, 102, 120, 120, 134, 134, 167, 167, 190, 190, 215, 215, 226, 226, 235, 235, 250, 250, 302, 302, 304, 304, 313, 313, 347, 347, 364, 364, 388, 388, 390, 390, 412, 412, 434, 434, 460, 460, 472, 472, 565, 565, 582, 582, 596, 596, 644, 644], "A": [55, 55, 55, 55, 81, 81, 105, 105, 105, 105, 138, 138, 153, 153, 153, 153, 236, 236, 236, 236, 241, 241, 266, 266, 295, 295, 316, 316, 316, 316, 366, 366, 366, 366, 382, 382, 409, 409, 410, 410, 410, 410, 439, 439, 439, 439, 560, 560, 579, 579, 579, 579, 708, 708]}, "dispersion_cm-1": {"(ζ, 0, 0)": {"ζ = 0": [0, 0, 0, 83, 83, 93, 94, 103, 109, 118, 119, 146, 146, 155, 173, 176, 236, 236, 237, 237, 237, 242, 246, 250, 287, 288, 313, 319, 319, 319, 366, 366, 366, 377, 384, 386, 397, 406, 409, 415, 415, 438, 439, 439, 439, 461, 558, 562, 576, 583, 583, 594, 674, 707], "ζ = 1/4*": [28, 64, 73, 80, 94, 95, 96, 96, 113, 116, 122, 131, 148, 169, 171, 181, 225, 227, 229, 233, 237, 241, 247, 253, 293, 294, 313, 315, 317, 319, 357, 358, 365, 365, 385, 389, 389, 391, 411, 414, 423, 438, 451, 453, 458, 467, 562, 564, 582, 586, 591, 604, 652, 669], "ζ = 1/2": [24, 51, 52, 82, 95, 99, 102, 109, 120, 127, 138, 142, 151, 174, 183, 195, 212, 213, 227, 230, 231, 237, 249, 254, 301, 302, 304, 304, 311, 314, 346, 348, 364, 364, 384, 386, 388, 392, 420, 424, 427, 429, 459, 462, 465, 474, 564, 569, 583, 587, 596, 597, 621, 662]}, "(ζ, ζ, 0)": {"ζ = 0": [0, 0, 0, 83, 83, 93, 94, 103, 109, 118, 119, 146, 146, 155, 173, 176, 236, 236, 237, 237, 237, 242, 246, 250, 287, 288, 313, 319, 319, 319, 366, 366, 366, 377, 384, 386, 397, 406, 409, 415, 415, 438, 439, 439, 439, 461, 558, 562, 576, 583, 583, 594, 674, 707], "ζ = 1/3*": [68, 68, 77, 77, 95, 95, 97, 113, 115, 115, 122, 139, 165, 172, 182, 182, 220, 220, 224, 224, 237, 237, 250, 251, 293, 294, 309, 309, 330, 330, 335, 335, 367, 375, 385, 385, 390, 400, 406, 406, 426, 426, 451, 451, 472, 492, 561, 561, 582, 582, 613, 614, 614, 649], "ζ = 1/2": [24, 51, 52, 82, 95, 99, 102, 109, 120, 127, 138, 142, 151, 174, 183, 195, 212, 213, 227, 230, 231, 237, 249, 254, 301, 302, 304, 304, 311, 314, 346, 348, 364, 364, 384, 386, 388, 392, 420, 424, 427, 429, 459, 462, 465, 474, 564, 569, 583, 587, 596, 597, 621, 662]}, "(0, 0, ζ)": {"ζ = 0": [0, 0, 0, 83, 83, 93, 93, 109, 118, 118, 120, 146, 146, 155, 155, 173, 236, 236, 237, 237, 237, 237, 246, 280, 288, 306, 313, 313, 319, 319, 366, 366, 366, 366, 377, 386, 406, 406, 408, 409, 415, 415, 439, 439, 439, 439, 558, 562, 576, 576, 583, 583, 707, 709], "ζ = 1/4*": [29, 29, 44, 74, 74, 98, 98, 102, 114, 114, 124, 149, 149, 155, 155, 159, 237, 237, 237, 237, 237, 245, 249, 277, 289, 302, 314, 314, 318, 318, 366, 366, 366, 366, 378, 385, 407, 407, 408, 409, 413, 413, 439, 439, 439, 439, 559, 561, 577, 577, 582, 582, 708, 709], "ζ = 1/2": [55, 55, 55, 55, 81, 81, 105, 105, 105, 105, 138, 138, 153, 153, 153, 153, 236, 236, 236, 236, 241, 241, 266, 266, 295, 295, 316, 316, 316, 316, 366, 366, 366, 366, 382, 382, 409, 409, 410, 410, 410, 410, 439, 439, 439, 439, 560, 560, 579, 579, 579, 579, 708, 708]}}, "density_of_states": {"bin_width_cm-1": 40, "percent_of_modes": [1, 6, 11, 6, 6, 11, 4, 9, 5, 12, 8, 7, 1, 0, 10, 3, 2, 0]}, "mean_frequency_cm-1": 312, "mean_frequency_by_element_cm-1": {"Li": 370, "Sr": 137, "Al": 463, "F": 306}, "debye_temperature_of_the_mean_frequency_K": 599, "widest_gap_cm-1": 61, "branch_groups": [{"branches": 16, "range_cm-1": [0, 195], "kinetic_energy_percent": {"F": 61, "Sr": 31}}, {"branches": 8, "range_cm-1": [212, 280], "kinetic_energy_percent": {"F": 86}}, {"branches": 22, "range_cm-1": [287, 497], "kinetic_energy_percent": {"F": 69, "Li": 24}}, {"branches": 2, "range_cm-1": [558, 569], "kinetic_energy_percent": {"F": 92}}, {"branches": 6, "range_cm-1": [576, 709], "kinetic_energy_percent": {"Al": 57, "F": 38}}], "zero_point_energy_meV_per_atom": 58.1, "vibrational_free_energy_meV_per_atom": {"50 K": 58, "100 K": 56, "200 K": 45, "298 K": 26, "600 K": -70, "1000 K": -254}, "vibrational_entropy_J_per_K_mol_atoms": {"50 K": 1.9, "100 K": 6.1, "200 K": 14.8, "298 K": 22.2, "600 K": 37.7, "1000 K": 49.9}, "isochoric_heat_capacity_J_per_K_mol_atoms": {"50 K": 3.7, "100 K": 8.9, "200 K": 16.5, "298 K": 20.2, "600 K": 23.5, "1000 K": 24.4}, "isochoric_specific_heat_at_298_K_J_per_g_K": 0.77, "mean_on_site_force_constant_N_per_m": {"Li": 60, "Sr": 129, "Al": 403, "F": 132}, "rms_displacement_along_one_axis_at_298_K_Å": {"Li": 0.124, "Sr": 0.098, "Al": 0.091, "F": 0.128}, "rms_displacement_along_one_axis_at_0_K_Å": {"Li": 0.086, "Sr": 0.043, "Al": 0.047, "F": 0.066}, "rms_displacement_by_axis_at_298_K_Å": {"Li": {"c": 0.139, "perpendicular to c": 0.116}, "Sr": {"c": 0.081, "perpendicular to c": 0.106}, "Al": {"c": 0.096, "perpendicular to c": 0.088}, "F": {"c": 0.133, "perpendicular to c": 0.125}}}, "ground_state": {"method": "r²SCAN", "program": "dft", "energy_above_hull_meV_per_atom": 0, "magnetic_order": "none"}, "notes_on_the_results": {"notes": ["The zone's boundary is listed only where a wave doubles the cell. The softest mode there has 50% of its kinetic energy on F and 44% on Sr, and moves the atoms mostly perpendicular to c. F moves furthest."]}, "run_times": {"this_property": ["r²SCAN single point (18 atoms, 96 k-points): 14 s on 4 vCPUs (Intel Xeon).", "r²SCAN single point, 47 runs: from 13 s (18 atoms, 96 k-points) to 43 s (36 atoms, 48 k-points) on 16 vCPUs (Intel Xeon), summing to 20 min.", "r²SCAN DFPT permittivity and Born charges with their ground state (18 atoms, 48 k-points, further k-points of its own for the field's response): 13 s on 16 vCPUs (Intel Xeon).", "phonopy, phonon spectrum and thermal properties from given force constants (18 atoms): 5 s on 4 vCPUs (AMD EPYC).", "phonopy, phonon density of states from given force constants (18 atoms): 3 s on 4 vCPUs (AMD EPYC).", "phonopy, phonon dispersion from given force constants (18 atoms): 2 s on 4 vCPUs (AMD EPYC).", "Together these used 5.3 vCPU-hours."]}}